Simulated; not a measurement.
{"formula": "Ni21Ga2B6", "space_group": "Fm-3m", "property": "phonon-limited electrical resistivity", "method": {"name": "An attempt at harmonic phonons and their coupling to the electrons by linear response in r²SCAN, without spin–orbit coupling, and then at the Boltzmann equation, whose result our own script scales to the converged plasma energy", "program": "dft", "known_error": "In our tests it gave 0.35 to 1.6 times the measured resistivities of 37 compounds, and typically 0.85 times."}, "notes": ["The DFT code relaxed the crystal again in r²SCAN, where its volume is the same. Linear response gave its harmonic phonons and their coupling to the electrons, on a mesh that stands for a supercell 15 Å wide. The electrons' smearing of 0.4 eV, with which the phonons were calculated, can hide a weak charge-density wave. For the sums over the Fermi surface, the phonons and their coupling were interpolated onto a much denser mesh.", "The remaining notes are on the crystal's structure and ground state.", "r²SCAN can give a metal moments that are too large, or that the real one lacks, and can choose the wrong order."], "caution": "Some of these results are doubtful; see the notes after them.", "values": {"resistivity_300K_microohm_cm": null}, "structure": {"cell": {"a": 10.372}, "sites": [["Ni", "4a", 0, 0, 0], ["Ni", "32f", 0.3823, 0.3823, 0.3823], ["Ni", "48h", 0, 0.1686, 0.1686], ["Ga", "8c", 0.25, 0.25, 0.25], ["B", "24e", 0.2739, 0, 0]], "relaxed_in": "r²SCAN", "starting_structure": "a calculated one from the Materials Project"}, "ground_state": {"method": "r²SCAN", "program": "dft", "energy_above_hull_meV_per_atom": 0, "magnetic_order": "ferromagnetic"}, "notes_on_the_results": {"notes": ["No value is given. The ground state has moments, which a run in PBEsol didn't keep, and this calculation is of the crystal without them.", "The run's numbers follow all the same. They may be far off.", "By the Boltzmann equation, phonons give a perfect crystal 20.8 μΩ cm at 300 K.", "Carriers, in r²SCAN: a plasma energy of 2.98 eV, 0.61 states per eV per atom at the Fermi level, and a root mean square speed of 0.23 × 10⁶ m/s.", "Scattering: λ = 0.18, and λ_tr = 0.18 with each collision counted by how much it turns the current. Half of λ_tr comes from phonons under 23.1 meV. The lifetime, by Drude's formula, is 26.6 fs.", "In μΩ cm, the resistivity is 1207 λ_tr over the square of the plasma energy in eV, times 0.90 for how fully 300 K excites the phonons, and times 0.95 for the rest: the current favours the states that scatter least, and the bands change within kT of the Fermi level. With only the temperature and the phonons' excitation changed, as in Ziman's formula, it rises by 0.395% per K at 300 K, and falls to 2.45 μΩ cm at 77 K, where that formula errs high. Half of the resistivity at 77 K comes from phonons under 17.3 meV.", "The mean free path, weighted by the current, is 8.84 nm. A square wire 8 nm wide along an edge of the cubic cell would have 37.5 μΩ cm, if its walls scatter every electron diffusely. Wires in other directions may differ: in our two tests on cubic metals, they gave up to 7% more in NiAl, and about twice as much in ReO₃.", "By Drude's formula, the resistivity is scaled from the plasma energy on the Fermi surface's mesh to the converged one. The mean free path isn't scaled, and its change with the mesh isn't given. With an eighth of the points on the mesh for the Fermi surface, the resistivity comes out 3% lower, and the wire's differs by 1%. The density of states on the mesh for the Fermi surface is 3% above the converged one, so λ is probably about as much too high. The figure that is given for the states at the Fermi level is the converged one, and not the mesh's. The phonons' own mesh wasn't refined."]}, "run_times": {"this_property": ["r²SCAN single point (29 atoms, 3×3×3 k-mesh): 4 s on 4 vCPUs (AMD EPYC).", "r²SCAN single point (29 atoms, 7×7×7 k-mesh): 14 s on 16 vCPUs (Intel Xeon).", "r²SCAN relaxation (29 atoms, 5×5×5 k-mesh, 5 steps): 11 s on 16 vCPUs (Intel Xeon).", "r²SCAN DFPT electron–phonon coupling with its ground state, Boltzmann resistivity and Eliashberg equations (29 atoms, 4×4×4 k-mesh, 2×2×2 q-mesh, 12×12×12 fine k- and q-mesh): 36 min on 60 vCPUs (Intel Xeon).", "Together these used 36 vCPU-hours."]}}